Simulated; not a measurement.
{"formula": "LiCd2InS4", "space_group": "Cm", "property": "refractive index and optical absorption", "method": {"name": "r²SCAN by independent particles, moved to HSE06's gap, without excitons, local fields, phonons or spin–orbit coupling", "program": "dft", "known_error": "In our tests on 54 crystals with direct gaps over 1.2 eV, it missed the refractive index measured below the gap by 3% on average, while Abbe numbers were about a quarter too high, and absorption near the edge was often only half the measured."}, "notes": ["The onsets share the error of HSE06's gap. In our tests on 150 semiconductors to which it gave 1 to 4 eV, HSE06 missed the measured gap by 0.3 eV on average, and was up to about 1 eV too narrow in ionic ones.", "The remaining notes are on the crystal's structure and ground state.", "The gap in r²SCAN is typically 20 to 30% too narrow, by our tests."], "structure": {"cell": {"a": 15.062, "b": 4.083, "c": 7.142, "beta": 118.12}, "sites": [["Li", "2a", 0, 0, 0], ["Cd", "2a", 0.2511, 0, 0.8981], ["Cd", "2a", 0.7479, 0, 0.4192], ["In", "2a", 0.502, 0, 0.476], ["S", "2a", 0.0559, 0, 0.7131], ["S", "2a", 0.3141, 0, 0.3021], ["S", "2a", 0.5591, 0, 0.2097], ["S", "2a", 0.8188, 0, 0.8118]], "relaxed_in": "r²SCAN", "starting_structure": "a calculated one, made by putting other elements into a structure from the Materials Project or the Crystallography Open Database and relaxing it with the learned potential PET-OMat"}, "values": {"refractive_index_at_long_wavelengths": 2.22, "electronic_permittivity": 4.93, "refractive_index_at_589_nm": 2.36, "refractive_index_at_589_nm_by_polarisation": {"along b": 2.35, "nearly perpendicular to the ab plane": 2.36, "at 7° from a": 2.38}, "birefringence_at_long_wavelengths": 0.03, "birefringence_at_589_nm": 0.033, "abbe_number": null, "onset_of_direct_absorption_at_1_per_μm_eV": 2.43, "onset_above_band_gap_eV": 0.09, "onset_of_direct_absorption_at_10_per_μm_eV": 3.87, "direct_absorption_at_589_nm_per_μm": 0, "efficiency_of_an_ideal_solar_cell_0.5_μm_thick_by_direct_absorption_percent": 13.5}, "ground_state": {"method": "r²SCAN", "program": "dft", "energy_above_hull_meV_per_atom": 21, "magnetic_order": "none"}, "notes_on_the_results": {"notes": ["Every transition is moved up by 0.56 eV, which makes the least direct gap 2.34 eV, as in HSE06. That is also its band gap.", "The transition across r²SCAN's least direct gap, at Γ, is allowed: its Kane energy 2|p|²/m is 1.44 eV, as a mean over polarisations. Another strong transition lies only 0.10 eV higher, and isn't counted.", "Some polarisation reaches 1 per μm at 2.37 eV, and at 2.48 eV all of them do, a spread of 0.11 eV. The first polarisation lies along b and the last at 40° from a, 90° apart.", "Up to 9 eV, the mean ε₂, smoothed by 0.1 eV, has peaks of 6.8 at 5.7 eV and 7.5 at 7.4 eV.", "The mean index rises by 0.1548 from 656 to 486 nm, for an Abbe number of 8.8, which doesn't count, since the crystal absorbs at or near those wavelengths.", "Sunlight (AM1.5G) offers 8.3 mA/cm² above the band gap of 2.34 eV, of which a film 500 nm thick on a mirror, with no reflection at its front, absorbs 7.2. With only the radiative loss of a perfect absorber with that gap, a film's efficiency would be 13.5%."]}, "run_times": {"this_property": ["HSE06 single point with band energies (8 atoms, 48 k-points, bands at 2 k-points): 18 s on 16 vCPUs (Intel Xeon 6975P-C).", "r²SCAN single point with independent-particle optics (8 atoms, 96 k-points, 48-point k-mesh for the optics, 77 bands, k·p interpolation between the k-points): 75 s on 4 vCPUs (Intel Xeon).", "r²SCAN single point with independent-particle optics (8 atoms, 96 k-points, 1 k-point for the optics, 15 empty bands): 28 s on 4 vCPUs (Intel Xeon).", "Together these used 12 vCPU-minutes."]}}